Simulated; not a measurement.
{"formula": "BaCu2Se2", "space_group": "P-3m1", "property": "Bader charges", "method": {"name": "r²SCAN, with Bader's analysis of the density", "program": "our DFT code", "known_error": "In our tests on over 100 crystals, our DFT code's and VASP's mean charges of an element differed by 0.01 e in the median, and by about 0.3 e at most, in perchlorates, where our DFT code's match a calculation with all the electrons."}, "notes": ["A Bader charge is not an oxidation state: in a salt it's usually smaller, and in an alloy it also counts how the atoms share the space.", "Our own script averages the atoms' charges, and gives any maximum of the density on a bond between two like atoms of a non-metal or metalloid to those atoms.", "The remaining notes are on the crystal's structure and ground state.", "r²SCAN puts Cu's and Ag's filled d levels too high, so such a compound's gap is typically 0.6 to 1.1 eV too narrow, and can close."], "structure": {"cell": {"a": 4.228, "c": 7.335}, "sites": [["Ba", "1a", 0, 0, 0], ["Cu", "2d", "1/3", "2/3", 0.3715], ["Se", "2d", "1/3", "2/3", 0.7135]], "relaxed_in": "r²SCAN", "starting_structure": "a calculated one from the Alexandria database"}, "values": {"mean_charges_e": {"Ba": 1.33, "Cu": 0.37, "Se": -1.04}, "mean_basin_volumes_Å3": {"Ba": 26.1, "Cu": 15.5, "Se": 28.2}}, "ground_state": {"method": "r²SCAN", "program": "our DFT code", "energy_above_hull_meV_per_atom": 88, "magnetic_order": "none"}, "notes_on_the_results": {"notes": ["The remaining notes are on the crystal's structure and ground state.", "Another structure of this formula, a measured one (COD 1521194) in space group Pnma, lies 87 meV per atom below the crystal."]}, "run_times": {"this_property": ["Our DFT code, r²SCAN single point with Bader charges (5 atoms, 375 k-points): 15 s on 4 vCPUs (Intel Xeon)."]}}